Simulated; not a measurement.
{"formula": "Mg3Hf2TiN6", "space_group": "C2/m", "property": "electronic permittivity and Born charges", "method": {"name": "HSE06 perturbation theory, with the ions held, on the structure from r²SCAN", "program": "dft", "known_error": "In our tests of HSE06 on 19 crystals without moments, the electronic permittivity was typically 2% from the measured one, and at worst 35% too low."}, "notes": ["The indices and the reflectance, at normal incidence, hold well below the gap and above the vibrations, and the polarisability is by Clausius and Mossotti's relation. A single permittivity is a mean over directions, and the single index and the reflectance follow from the mean electronic permittivity. The principal indices are listed lowest first, and the birefringence is their spread.", "Tensors have x along a and y in the plane of a and b, and a Born tensor is that of the atom at its site's listed position, with a row for each direction of the field. An element's sites are numbered in the structure's order.", "The values leave out spin–orbit coupling."], "caution": "Some of these results are doubtful; see the notes after them.", "structure": {"cell": {"a": 13.595, "b": 3.129, "c": 6.229, "beta": 102.96}, "sites": [["Mg", "2a", 0, 0, 0], ["Mg", "4i", 0.3371, 0, 0.6676], ["Hf", "4i", 0.3352, 0, 0.172], ["Ti", "2c", 0, 0, 0.5], ["N", "4i", 0.1592, 0, 0.5844], ["N", "4i", 0.1681, 0, 0.0772], ["N", "4i", 0.498, 0, 0.2674]], "relaxed_in": "r²SCAN", "starting_structure": "a calculated one from the Alexandria database"}, "values": {"electronic_permittivity": 7.37, "refractive_index": 2.71, "principal_refractive_indices": [2.418, 2.847, 2.855], "birefringence": 0.437, "reflectance_below_the_gap": 0.213, "electronic_polarisability_Å3_per_formula_unit": 21.0, "electronic_permittivity_tensor": [[6.87, 0, 1.12], [0, 8.15, 0], [1.12, 0, 7.08]], "born_charges_e": [{"site": "Mg1", "mean": 2.35, "tensor": [[2.46, 0, -0.48], [0, 1.96, 0], [-0.57, 0, 2.64]]}, {"site": "Mg2", "mean": 2.25, "tensor": [[2.57, 0, -0.6], [0, 1.89, 0], [-0.54, 0, 2.28]]}, {"site": "Hf", "mean": 5.1, "tensor": [[4.36, 0, 1.7], [0, 5.9, 0], [1.62, 0, 5.03]]}, {"site": "Ti", "mean": 5.36, "tensor": [[4.66, 0, 1.49], [0, 7.02, 0], [1.62, 0, 4.39]]}, {"site": "N1", "mean": -3.71, "tensor": [[-3.8, 0, -0.58], [0, -3.85, 0], [-0.72, 0, -3.47]]}, {"site": "N2", "mean": -3.71, "tensor": [[-3.48, 0, -0.57], [0, -3.93, 0], [-0.47, 0, -3.72]]}, {"site": "N3", "mean": -3.78, "tensor": [[-3.2, 0, -0.46], [0, -4.5, 0], [-0.41, 0, -3.64]]}]}, "ground_state": {"method": "r²SCAN", "program": "dft", "energy_above_hull_meV_per_atom": 25, "magnetic_order": "none"}, "notes_on_the_results": {"notes": ["Those differ slightly, which adds to the error of any difference between the runs, and can by itself fail a check.", "The field's k-mesh was a little too coarse. So HSE06's response is corrected by two thirds of the change that r²SCAN shows from that mesh to a converged one, since HSE06's electronic permittivity changed by about that share in our tests. Uncorrected, the mean electronic permittivity is 7.28.", "Where the gap without exact exchange is narrow or closed, as it is here, HSE06's electronic permittivity can be far off.", "The structure's stability wasn't tested in HSE06. In r²SCAN a vibration at Γ is imaginary, at 177i cm⁻¹.", "The remaining notes are on the crystal's structure and ground state.", "At its size, the gap in r²SCAN is typically 20 to 40% too narrow, by our tests, and can be under half the real one."]}, "run_times": {"this_property": ["HSE06 single point (12 atoms, 80 k-points): 40 s on 16 vCPUs (Intel Xeon).", "HSE06 DFPT permittivity and Born charges with their ground state (12 atoms, 80 k-points): 18 min on 16 vCPUs (Intel Xeon).", "r²SCAN DFPT permittivity and Born charges with their ground state (12 atoms, 80 k-points): 43 s on 16 vCPUs (AMD EPYC).", "r²SCAN DFPT permittivity and Born charges with their ground state (12 atoms, 200 k-points, further k-points of its own for the field's response): 61 s on 16 vCPUs (Intel Xeon).", "Together these used 5.4 vCPU-hours."]}}